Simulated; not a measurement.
{"formula": "Fr2NaYF6", "space_group": "Fm-3m", "property": "refractive index and optical absorption", "method": {"name": "r²SCAN with spin–orbit coupling, by independent particles, with the shift that would give HSE06's gap without the coupling, and without excitons, local fields or phonons", "program": "dft", "known_error": "In our tests it missed 15 measured gaps of compounds of Tl, Pb or Bi by 0.4 eV on average, mostly too low, and eight refractive indices were 4% too high."}, "notes": ["Each transition is smeared by 0.1 eV, which limits how well an onset is placed.", "The onsets rest on HSE06's gap, which is too narrow in such halides, and leave out excitons, which lower a real edge and so take back part of that error. In our tests on five, that gap lay from 1.5 eV under the measured edge of absorption to 0.3 above it.", "The remaining notes are on the crystal's structure and ground state.", "Nearly all the compounds of Fr from which the hull is built are copies of like elements' compounds, so a missing competing phase is likelier than usual.", "The gap of a halide in r²SCAN is typically 25 to 35% too narrow, by our tests.", "With spin–orbit coupling a gap in r²SCAN is usually too narrow, so it needn't be nearer the real one than the gap without."], "structure": {"cell": {"a": 9.142}, "sites": [["Fr", "8c", 0.25, 0.25, 0.25], ["Na", "4a", 0, 0, 0], ["Y", "4b", 0.5, 0.5, 0.5], ["F", "24e", 0.2611, 0, 0]], "relaxed_in": "r²SCAN", "starting_structure": "a guess, made by putting other elements into another crystal's structure, with its cell estimated from like compounds, by learned potentials and a fit to DFT's volumes"}, "values": {"refractive_index_at_long_wavelengths": 1.55, "electronic_permittivity": 2.39, "refractive_index_at_589_nm": 1.56, "abbe_number": 79, "onset_of_direct_absorption_at_1_per_μm_eV": 8.23, "onset_above_band_gap_eV": 0.0, "onset_of_direct_absorption_at_10_per_μm_eV": 9.12, "direct_absorption_at_589_nm_per_μm": 0, "efficiency_of_an_ideal_solar_cell_0.5_μm_thick_by_direct_absorption_percent": 0.0}, "ground_state": {"method": "r²SCAN", "program": "dft", "energy_above_hull_meV_per_atom": 0, "magnetic_order": "none"}, "notes_on_the_results": {"notes": ["Every transition is moved up by 1.07 eV, which without the coupling would make the least direct gap 8.59 eV, as in HSE06. The coupling narrows r²SCAN's least direct gap by 0.36 eV, to 7.16 eV, which the shift makes 8.23 eV. The band gap is taken as 8.23 eV too, since the change in r²SCAN's would leave the one in HSE06 at 8.24 eV, above that direct gap.", "Up to 15 eV, the mean ε₂, smoothed by 0.1 eV, has peaks of 3.7 at 10.6 eV and 3.7 at 14.3 eV.", "Without the coupling, by the same functional and shift, absorption would reach 1 per μm at 8.59 eV, which is 0.01 eV above its band gap of 8.58 eV; the index at 589 nm would be 1.55; the Abbe number would be 83.1; a film's efficiency would be 0.0%.", "HSE06's own gap with the coupling is 8.05 eV, where this spectrum takes 8.23."]}, "run_times": {"this_property": ["r²SCAN single point (10 atoms, 4×4×4 k-mesh): 7 s on 4 vCPUs (Intel Xeon).", "HSE06 single point with band energies (10 atoms, 3×3×3 k-mesh, bands at 5 k-points): 8 s on 16 vCPUs (AMD EPYC).", "r²SCAN+SOC single point with band energies (10 atoms, 4×4×4 k-mesh, with a search for the band edges over many further k-points): 17 s on 16 vCPUs (AMD EPYC).", "r²SCAN+SOC single point with independent-particle optics (10 atoms, 5×5×5 k-mesh, 30×30×30 k-mesh for the optics, 104 empty bands): 42 min on 32 vCPUs (Intel Xeon).", "r²SCAN single point with independent-particle optics (10 atoms, 5×5×5 k-mesh, 30×30×30 k-mesh for the optics, 52 empty bands): 2.6 min on 16 vCPUs (Intel Xeon).", "r²SCAN single point with independent-particle optics (10 atoms, 5×5×5 k-mesh, 52 empty bands, k·p interpolation between the k-points): 24 s on 4 vCPUs (AMD EPYC).", "Together these used 23 vCPU-hours."]}}